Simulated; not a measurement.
{"formula": "CuF3", "space_group": "Im-3", "property": "lattice thermal conductivity", "of": {"temperature_K": 600}, "method": {"name": "the phonons' Boltzmann equation with three-phonon, four-phonon and isotope scattering but none by spins, and wave-like tunnelling between branches, on forces from r²SCAN", "program": "The DFT code, phono3py 4.13 and FourPhonon 1.3, with our own scripts for the force constants and the isotopes' scattering", "known_error": "In our test of r²SCAN near 300 K on 44 crystals that are bonded in three dimensions, it lay typically 13% above single crystals' measured values and 50% above polycrystals', and one in ten was off by a factor of 2. None of those was a metal or a magnet, or held hydrogen. Our tests used an earlier version of our scripts."}, "notes": ["The conductivity is a mean over directions, for the perfect lattice as it is at 0 K, whether or not that survives to this temperature.", "The force constants were fitted to the forces in 28 randomly displaced supercells, with Born charges found by perturbation theory with PBEsol+U, on the crystal as relaxed in that, with a U of 7 eV on Cu.", "The forces are those of the antiferromagnetic state that was calculated, at 0 K. Heat that the spins carry is left out, and so is their scattering of phonons. That scattering would lower the lattice's part, above all where the spins are disordered. In our test at 300 K, MnF₂, MnO and MnTe, and NiO and Fe₂O₃ with a U, came out at 0.7 to 1.4 times their measured conductivities, but Cr₂O₃ at 3.4 times.", "The strongest bonds set the cubic forces' share, which says little of a loosely held atom.", "The carriers' medians are weighted by the heat that each mode carries, and that of the free path needn't be the product of the other two. These medians follow whichever modes still carry the heat, so more scattering can raise them.", "Branches are counted from the lowest at each wavevector.", "The phonons' mesh has 343 wavevectors, and a listed mode's share of the heat is that of all its equivalent wavevectors together. The modes nearest Γ also stand for the longer waves that the mesh misses, so their shares, and those of the lowest frequencies, depend on the mesh.", "Tunnelling between branches is in the conductivity, and is left out of the shares of the heat and of the medians.", "The heat capacity and the diffusivity too are the vibrations' alone.", "Wavevectors q are in the reciprocal axes of the conventional cell.", "The remaining notes are on the crystal's structure and ground state.", "r²SCAN can choose the wrong magnetic order, or give one to a crystal that really has none."], "caution": "The crystal's structure or ground state is in some doubt; see the notes after the results.", "values": {"conductivity_W_per_m_K": 4.1, "isotopically_pure_conductivity_W_per_m_K": 4.1, "conductivity_in_100_nm_grains_W_per_m_K": 3.6, "frequency_below_which_heat_is_carried_in_100_nm_grains_cm-1": {"50%": 95, "90%": 341}, "percent_of_heat_by_the_lowest_three_branches_in_100_nm_grains": 56, "lattice_thermal_diffusivity_mm2_per_s": 1.2, "isochoric_heat_capacity_MJ_per_m3_K": 3.36, "heat_carriers": {"median_free_path_nm": 7.4, "median_speed_km_per_s": 2.6, "median_lifetime_ps": 2.4, "percent_of_heat_capacity_that_carries_half_the_heat": 2.3}, "frequency_below_which_heat_is_carried_cm-1": {"50%": 83, "90%": 327}, "percent_of_heat_by_frequency_cm-1": {"0 to 50": 25, "50 to 100": 34, "100 to 150": 14, "150 to 200": 8, "200 to 250": 4, "250 to 300": 4, "300 to 350": 4, "350 to 400": 4, "over 400": 4}, "percent_of_heat_by_branch": {"1": 30, "2": 18, "3": 12, "4": 3, "5": 2, "6": 3, "7 to 48": 32}, "modes_that_carry_the_most_heat": [{"branch": 1, "at": "q = (1/7, 1/7, 0)", "equivalent_wavevectors": 12, "frequency_cm-1": 24, "speed_km_per_s": 2.6, "lifetime_ps": 35, "percent_of_heat": 9.3}, {"branch": 3, "at": "q = (1/7, 1/7, 0)", "equivalent_wavevectors": 12, "frequency_cm-1": 48, "speed_km_per_s": 5.0, "lifetime_ps": 6.0, "percent_of_heat": 6.3}, {"branch": 2, "at": "q = (2/7, 1/7, 1/7)", "equivalent_wavevectors": 24, "frequency_cm-1": 57, "speed_km_per_s": 4.0, "lifetime_ps": 3.7, "percent_of_heat": 3.6}, {"branch": 1, "at": "q = (2/7, 1/7, 1/7)", "equivalent_wavevectors": 24, "frequency_cm-1": 53, "speed_km_per_s": 3.6, "lifetime_ps": 4.0, "percent_of_heat": 3.1}, {"branch": 2, "at": "q = (1/7, 1/7, 0)", "equivalent_wavevectors": 12, "frequency_cm-1": 42, "speed_km_per_s": 4.2, "lifetime_ps": 3.7, "percent_of_heat": 2.7}, {"branch": 1, "at": "q = (2/7, 2/7, 0)", "equivalent_wavevectors": 12, "frequency_cm-1": 48, "speed_km_per_s": 2.6, "lifetime_ps": 11, "percent_of_heat": 2.2}, {"branch": 1, "at": "q = (3/7, 1/7, 2/7)", "equivalent_wavevectors": 24, "frequency_cm-1": 72, "speed_km_per_s": 3.5, "lifetime_ps": 3.3, "percent_of_heat": 2.1}, {"branch": 1, "at": "q = (3/7, 2/7, 1/7)", "equivalent_wavevectors": 24, "frequency_cm-1": 72, "speed_km_per_s": 3.5, "lifetime_ps": 3.3, "percent_of_heat": 2.1}], "heat_capacity_weighted_anharmonic_linewidth_percent_of_frequency": 3.9, "cubic_forces_at_classical_thermal_displacements_percent_of_harmonic": 27, "four_phonon_percent_of_heat_carrying_phonons_scattering": 14, "tunnelling_percent_of_conductivity": 17}, "structure": {"cell": {"a": 7.2}, "sites": [["Cu", "8c", 0.25, 0.25, 0.25], ["F", "24g", 0, 0.1943, 0.297]], "relaxed_in": "r²SCAN", "starting_structure": "a calculated one from the Open Quantum Materials Database"}, "ground_state": {"method": "r²SCAN", "program": "dft", "energy_above_hull_meV_per_atom": 12, "magnetic_order": "antiferromagnetic"}, "notes_on_the_results": {"notes": ["The isotopes' scattering is by Tamura's formula, with each atom's density of modes from our own sum over 20,833 wavevectors, in place of phono3py's widths. The Boltzmann equation's time includes two further solutions that were made as checks.", "The conductivity may not be converged, since the mesh of phonons has only 343 wavevectors.", "The conductivity would be 15% higher without four-phonon scattering, and 1% lower in the relaxation-time approximation.", "Our own correction for the longest sound waves, which phono3py's mesh samples poorly, gives 9% of the conductivity.", "The grains' walls are taken to scatter every phonon. The conductivity in grains includes 0.72 W/(m K) of tunnelling, which was calculated again with the walls' scattering added to the modes' widths.", "Tunnelling isn't calculated again for the mean values without four-phonon scattering and with one isotope of each element, but is held at 0.72 W/(m K).", "By the fitted force constants, the lowest optical mode at Γ is 110 cm⁻¹, with 100% of its kinetic energy on F; and the lowest mode of the waves that double the cell, at N, is 83 cm⁻¹, moving the atoms mostly across the wavevector, with 52% of its kinetic energy on Cu and 48% on F. A mode can be low because its atoms are heavy, so these shares needn't show which atom is held most loosely.", "A separate calculation of its harmonic spectrum, by frozen waves, found no imaginary mode at its own wavevectors.", "The remaining notes are on the crystal's structure and ground state.", "The crystal lies 12 meV per atom above another structure of this formula, one from our own calculations in space group R-3c.", "Without a U, the gap in r²SCAN of a compound with moments on an open d shell can be several times too narrow."]}, "run_times": {"this_property": ["Drawing of randomly displaced supercells: 2 s on 4 vCPUs (Intel Xeon).", "r²SCAN single point, 32 runs (spin-polarised): from 32 s (96 atoms, 2×2×2 k-mesh) to 3.2 min (160 atoms, 12 k-points) on 16 vCPUs (AMD EPYC), summing to 41 min.", "PBEsol+U single point (32 atoms, 32 k-points, spin-polarised): 11 s on 4 vCPUs (AMD EPYC).", "PBEsol+U single point (32 atoms, 5×5×5 k-mesh, spin-polarised): 8 s on 16 vCPUs (AMD EPYC).", "PBEsol+U relaxation (32 atoms, 32 k-points, spin-polarised, 4 steps): 9 s on 16 vCPUs (AMD EPYC).", "PBEsol+U single point with band energies, 2 runs (32 atoms, 5×5×5 k-mesh, spin-polarised): 12 s (bands at 16 k-points) and 12 s (bands at 10 k-points) on 16 vCPUs (AMD EPYC).", "PBEsol+U DFPT permittivity and Born charges with their ground state (32 atoms, 54 k-points, further k-points of its own for the field's response, spin-polarised): 67 s on 16 vCPUs (AMD EPYC).", "phono3py and FourPhonon, phonon Boltzmann transport with three-phonon scattering and randomly sampled four-phonon processes, after a fit of force constants to given forces (16 atoms, 343 three-phonon q-points): 2.5 min on 16 vCPUs (Intel Xeon).", "Together these used 12 vCPU-hours."]}}